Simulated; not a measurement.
{"formula": "Hf3Ga2Sb", "space_group": "Pbcm", "property": "surface energy and work function", "of": {"face": "(0 1 0)", "termination": "Hf, with Sb at 0.20 Å beneath it as cut"}, "method": {"name": "r²SCAN on a slab", "program": "dft", "known_error": "In our r²SCAN tests, work functions were 0.2 eV too low on average and up to 0.7 (37 faces of 16 crystals), and five elements' mean surface energies within 21% of measurement; compounds' are untested."}, "notes": ["The surface stress is rough: in our test on one face of a metal, it went from 0.8 to 1.9 N/m with the mesh and the thickness.", "The slab is bare and stoichiometric. A learned potential (PET-OMat) chose its cut and starting positions, from which r²SCAN relaxed it. A reconstruction may have been missed, and no other thickness was tried.", "The values leave out spin–orbit coupling."], "values": {"surface_energy_J_per_m2": 1.77, "work_function_eV": 3.64, "tensile_surface_stress_averaged_over_directions_N_per_m": 1.8, "outer_atoms_move_out_from_slab_middle_A": {"Hf": -0.26}}, "structure": {"cell": {"a": 9.324, "b": 8.7, "c": 5.653}, "sites": [["Hf", "4c", 0.118, 0.25, 0], ["Hf", "4d", 0.1976, 0.619, 0.25], ["Hf", "4d", 0.3905, 0.0296, 0.25], ["Ga", "4c", 0.5723, 0.25, 0], ["Ga", "4d", 0.3557, 0.3566, 0.25], ["Sb", "4d", 0.0871, 0.9474, 0.25]], "relaxed_in": "r²SCAN", "starting_structure": "a calculated one from the Materials Cloud three-dimensional crystals database, as copied in the data set Massive Atomic Diversity", "slab": {"atoms": 48, "thickness_A": 17.4, "surface_cell": {"a": 5.65, "b": 9.32, "gamma": 90.0}}}, "ground_state": {"method": "r²SCAN", "program": "dft", "energy_above_hull_meV_per_atom": 0, "magnetic_order": "none"}, "notes_on_the_results": {"notes": ["The cut breaks 19.0 Hf–Hf (3.53 to 3.59 Å), 15.2 Hf–Ga (2.72 to 2.83 Å) and 15.2 Hf–Sb (2.92 to 3.05 Å) bonds per nm², for the two new faces together."]}, "run_times": {"this_property": ["The learned potential PET-OMat, first guess at the structure, which DFT may not use (24 atoms): 9 s on 4 vCPUs (AMD EPYC).", "The learned potential PET-OMat, screening and relaxations of candidate slabs, 3 runs (at most 112 atoms): from 67 s (1 face) to 3.5 min (12 faces) on 16 vCPUs (AMD EPYC), summing to 6.1 min.", "r²SCAN relaxation in a fixed cell, 3 runs (48 atoms, cell with vacuum): from 67 s (28 k-points, 6 steps) to 75 s (35 k-points, 5 steps) on 16 vCPUs, summing to 3.5 min.", "r²SCAN single point, 6 runs: from 36 s (24 atoms, 490 k-points) to 2.6 min (24 atoms, 480 k-points) on 16 vCPUs, summing to 8.7 min.", "Together these used 4.9 vCPU-hours.", "These runs were for 3 cuts of its faces together."]}}